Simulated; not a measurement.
{"formula": "Ba2Mg4AuGe3", "space_group": "P-4m2", "property": "orbital make-up of the electronic states", "method": {"name": "r²SCAN, with Löwdin's projections of the states", "program": "our DFT code", "known_error": "In our tests on 61 crystals, our DFT code and VASP agreed within 0.05 eV on a centre and 1 point on a share nine times in ten, but another choice of orbitals often changes a share by 10 to 60% of itself, and typically moves a centre by 0.1 eV, or by 0.3 for an early metal's d and 0.7 for a metal's p."}, "notes": ["Our DFT code projects the states on free atoms' orbitals, made orthogonal by Löwdin's method, and our own script averages over energy, so counts and shares are approximate.", "A shell's centre is the mean energy of the middle 80% of its filled states, over all its element's atoms, and its marks are the means around their 10% and 90% points. Its count includes its share of the bonds, so a formally empty shell has one too.", "Energies are from the Fermi level, and states are counted down to −12 eV, or −17 for Ba 5p, Ge 4s and Ge 4p. A shell may have gaps between its marks, so its centre is a mean and needn't be a level. Weight in a distant band can pull a mark far out, and the centre too.", "Densities of states are of both spins, and are converged to about 5%, except beside narrow peaks and in dips. Those at the Fermi level are averaged over about 0.1 eV, so beside a steep edge they take in its tail.", "The rest of the states lies in shells that aren't named, such as most elements' outer s, or in no orbital, as between the atoms. Most metals' empty p shells aren't projected on, so their neighbours' counts and shares take in part of that weight.", "The empty d shell of Ba is projected on for the shares, and not for the counts.", "The d shell of Ba is wide enough to take in part of the neighbours' states, so its weight at the Fermi level can be too high.", "These states are calculated without spin–orbit coupling, which would split Au 5d and Ba 5p."], "values": {"filled_shells": {"Ba 5p": {"electrons_per_atom": 6.0, "centre_eV": -13.73, "lower_mark_eV": -13.8, "upper_mark_eV": -13.5}, "Au 5d": {"electrons_per_atom": 9.8, "centre_eV": -4.93, "lower_mark_eV": -5.2, "upper_mark_eV": -4.4}, "Ge 4s": {"electrons_per_atom": 1.7, "centre_eV": -8.05, "lower_mark_eV": -8.8, "upper_mark_eV": -4.9}, "Ge 4p": {"electrons_per_atom": 4.3, "centre_eV": -1.73, "lower_mark_eV": -3.9, "upper_mark_eV": -0.5}}, "states_at_the_fermi_level_per_eV_per_atom": 0.23, "mean_states_per_eV_per_atom_in_ranges_from_the_fermi_level": {"−1.5 to 0 eV": 0.55, "−0.3 to 0 eV": 0.27, "0 to 0.3 eV": 0.27, "0 to 1.5 eV": 0.24}, "shares_at_the_fermi_level_percent": {"Ge 4p": 62, "Ba 5d": 17, "Au 5d": 2, "Ge 4s": 2, "the rest": 17}, "states_at_the_fermi_level_per_eV_per_atom_of_its_element": {"Ba 5d": 0.19, "Au 5d": 0.05, "Ge 4s": 0.013, "Ge 4p": 0.49}}, "structure": {"cell": {"a": 4.78, "c": 10.917}, "sites": [["Ba", "2g", 0, 0.5, 0.2564], ["Mg", "1a", 0, 0, 0], ["Mg", "1b", 0.5, 0.5, 0], ["Mg", "2g", 0, 0.5, 0.6188], ["Au", "1c", 0.5, 0.5, 0.5], ["Ge", "1d", 0, 0, 0.5], ["Ge", "2g", 0, 0.5, 0.8651]], "relaxed_in": "r²SCAN", "starting_structure": "a calculated one from the Alexandria database"}, "ground_state": {"method": "r²SCAN", "program": "our DFT code", "energy_above_hull_meV_per_atom": 38, "magnetic_order": "none"}, "notes_on_the_results": {"notes": ["Within 1.5 eV of the Fermi level the density of states, per eV and atom and averaged over about 0.1 eV, is highest (0.84) at −1.30 eV. It stays above half of that from −1.93 to −0.38 eV, which reaches beyond those 1.5 eV. Within 1.5 eV of the Fermi level it is lowest (0.018) at +1.05 eV."]}, "run_times": {"this_property": ["Our DFT code, r²SCAN single point with density of states, 2 runs (10 atoms, 256 k-points, 1,176-point k-mesh for the density of states): 33 to 39 s each on 16 vCPUs (AMD EPYC).", "Of these, the runs added for the analysis of the shells (methods run: r²SCAN) used 8.8 vCPU-minutes.", "Of these, the runs added for the analysis of the Fermi level (methods run: r²SCAN) used 10 vCPU-minutes.", "A calculation may also rest on runs that weren't added for it."]}}